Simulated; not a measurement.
{"material": "amorphous SiO₂/largely crystalline HfO₂ with an oxide layer of 75% Sr and 25% Ba", "family": "dipole layers between amorphous silica and largely crystalline hafnia", "design": {"dopant": "Ba", "codopant": "Sr", "share": 75}, "added_cations_1e14_per_cm2": {"Ba": 1.81, "Sr": 5.44}, "method": "Learned potentials made this structure. NEP89 quenched the two films, and PET-MAD relaxed them, and then, with every mass set to 25 u, melted the middle of the stack at 5000 K, held it at 3200 K for 4.5 ps, cooled it to 1400 K in 9 ps and then to 100 K, and relaxed it. r²SCAN at 500 eV (PAW, Γ point, dipole correction) then relaxed it for up to 12 steps, towards 0.12 eV/Å. Atoms tagged 0 stayed where the potentials put them, and those tagged 2 moved as one body. The undoped stacks' and crystalline oxides' values were calculated beforehand in the DFT code, with the same PAW files. A threshold shift is the vacuum step of a blank, which is the same stack with a layer of HfO₂, less this stack's.", "check_against_measurements": "This method missed its check: for six elements, differences between mean shifts were 0.32 V off, where 0.25 was allowed and predicting no change gives 0.44. That supports a large change's direction, and not its size. The other quantities are unchecked. No measured shift was compared for Ba. Measured with Sr alone, in other stacks: the most negative of five caps of unknown dose (Kirsch et al., Applied Physics Letters, 2008), whose shifts were 0.25 to 0.6 V in size (Sivasubramani et al., VLSI Symposium 2007).", "limits": "There is no silicon channel, gate metal or fixed charge, and the layer was put at the interface by hand. The potentials have no explicit long-range electrostatics. PET-MAD's energies favour large dipoles more than r²SCAN's do, so it probably exaggerates differences between layers. The slab's free faces can set its gap. The melt's height is fixed by an assumed volume for each oxide, which the added thickness mostly repeats.", "note": "This is one small glass. Its step scatters from glass to glass by 0.6 to 1.2 V, depending on the layer, so only the mean of many is a prediction. A state's shares are as the DFT code divides it among the atoms, and another division would give other shares.", "zero_of_the_shifts": "The blank only adds HfO₂ to HfO₂, which should shift nothing, yet its vacuum step lies 0.26 ± 0.05 V from that of the stack with no layer, for an unknown cause. So the zero of these shifts is unsure by about that much, and those from the blank were mostly more negative than the measured ones.", "threshold_shift_of_all_cells_V": {"mean": -1.08, "standard_error": 0.088, "cells": 127, "mean_from_the_stack_with_no_layer": -0.823}, "r2SCAN": {"vacuum_step_hafnia_less_silica_eV": -0.593, "slab_gap_eV": 4.231, "highest_filled_state_shares": {"Si": 0.02, "O": 0.95, "Hf": 0.0, "Sr": 0.02, "Ba": 0.01}, "lowest_empty_state_shares": {"Si": 0.15, "O": 0.63, "Hf": 0.13, "Sr": 0.07, "Ba": 0.01}, "threshold_shift_V": -0.915, "largest_force_left_eV_per_angstrom": 0.065, "dopants": {"Ba": {"effective_coordination_number": 6.27, "oxygen_bond_angstrom": 2.758, "share_of_its_oxygens_on_Si": 0.62, "share_of_its_oxygens_on_Hf": 0.46}, "Sr": {"effective_coordination_number": 5.45, "oxygen_bond_angstrom": 2.543, "share_of_its_oxygens_on_Si": 0.67, "share_of_its_oxygens_on_Hf": 0.38}}, "Si_O_Si_bridges": 42, "oxygens_on_one_Si": 12, "O_O_bonds": 0}, "structure_from_the_learned_potentials": {"cell_angstrom": [10.5, 10.5, 29.0], "elements": "Si O O O O O O Si O Si O O Si O Si Si O O O O O O O Si O Si Si Si O Si O O Si O Si O O O Si Si O O O O O O Si Si O O O O O O Si Si O O O O O Si Si O O O O Si O Si O Si O Hf Hf O Hf Hf Hf O O Hf Hf O O Hf Hf O Hf O O O O O O O Hf O Hf Hf O O O Hf O O O O O O Hf O O Hf O O O Hf O O O Hf O O O Hf O Hf O O O O O O O Hf Hf O Hf Hf O O O O O O Sr O Ba Sr O O Sr Ba Sr Sr Sr O O O", "tags": "0001010101010001011001101010100111000001011010011110001100101100101111101222212122212212112121222111122122112211111112222221122111212121122121111111111111111111", "positions_angstrom": [[4.192, 7.309, 6.174], [10.113, 2.678, 6.85], [5.676, 0.878, 5.052], [4.397, 5.858, 14.389], [7.445, 2.252, 6.557], [4.683, 10.256, 11.702], [2.158, 2.069, 6.328], [4.194, 8.674, 11.573], [2.629, 6.923, 5.946], [3.019, 9.479, 14.444], [1.363, 6.406, 8.274], [2.282, 5.437, 10.535], [7.486, 5.762, 8.508], [6.693, 7.176, 8.395], [5.198, 10.013, 5.871], [8.267, 0.333, 9.665], [8.448, 8.192, 6.307], [7.631, 5.289, 10.014], [6.425, 7.518, 14.821], [10.499, 6.681, 5.906], [5.989, 3.708, 5.184], [3.545, 3.191, 10.22], [0.462, 7.497, 10.659], [3.377, 1.341, 7.124], [0.969, 7.29, 13.148], [1.363, 6.176, 6.646], [0.223, 0.799, 11.642], [5.959, 2.256, 5.934], [6.852, 0.624, 10.371], [1.162, 3.162, 7.01], [6.44, 9.789, 6.892], [9.33, 7.112, 14.708], [1.624, 6.744, 9.851], [9.446, 0.449, 10.731], [8.837, 1.728, 7.154], [5.156, 6.067, 5.814], [8.263, 9.516, 8.71], [6.666, 4.734, 7.554], [5.213, 7.354, 9.012], [10.474, 6.215, 13.989], [4.788, 8.552, 5.268], [4.462, 4.687, 11.984], [4.642, 5.84, 9.572], [4.737, 2.256, 7.034], [4.94, 7.681, 12.651], [1.644, 3.34, 8.565], [6.424, 5.077, 5.96], [6.313, 0.236, 11.898], [6.145, 1.637, 12.696], [6.685, 4.8, 13.495], [0.853, 5.443, 15.119], [8.926, 6.031, 7.824], [8.643, 1.626, 8.762], [3.774, 10.405, 6.54], [5.101, 4.638, 13.511], [4.962, 7.392, 14.282], [4.245, 7.67, 7.771], [7.83, 5.786, 5.459], [5.136, 8.365, 10.225], [1.404, 4.589, 6.323], [2.832, 9.043, 12.849], [1.356, 8.31, 11.951], [8.938, 6.659, 6.314], [8.978, 0.225, 6.542], [10.354, 1.788, 12.809], [2.813, 1.052, 8.621], [9.721, 5.107, 13.062], [2.325, 2.28, 9.574], [1.483, 1.596, 10.787], [3.803, 4.829, 10.522], [2.71, 8.018, 10.816], [8.029, 9.513, 7.1], [3.01, 6.64, 17.875], [9.536, 1.455, 23.522], [4.288, 9.288, 22.421], [0.789, 7.849, 23.945], [6.037, 1.453, 23.522], [0.68, 2.88, 18.907], [9.536, 6.704, 23.521], [4.225, 9.436, 20.265], [2.538, 8.172, 22.128], [7.786, 9.291, 22.424], [2.538, 6.701, 23.518], [4.09, 1.44, 19.835], [0.784, 5.408, 23.887], [0.787, 4.038, 22.419], [2.422, 0.16, 19.741], [7.782, 5.411, 23.894], [2.603, 0.979, 16.356], [0.832, 9.458, 20.248], [7.788, 2.603, 23.948], [6.076, 7.004, 18.162], [6.037, 2.924, 22.132], [1.72, 9.811, 15.326], [7.788, 7.852, 23.948], [4.286, 7.849, 23.947], [7.786, 4.041, 22.422], [2.55, 3.906, 18.433], [7.722, 8.262, 18.698], [5.841, 0.241, 19.839], [4.214, 2.116, 16.877], [2.537, 2.921, 22.127], [4.285, 2.6, 23.946], [4.303, 8.105, 18.514], [7.782, 0.162, 23.896], [9.525, 0.202, 21.937], [2.997, 9.618, 17.987], [7.77, 6.949, 20.225], [0.79, 2.6, 23.946], [2.533, 0.197, 21.936], [2.528, 5.644, 19.68], [7.79, 4.321, 20.133], [4.274, 6.804, 20.072], [4.542, 2.991, 18.662], [1.65, 1.242, 18.092], [0.8, 6.666, 19.507], [6.008, 9.485, 18.301], [0.788, 9.288, 22.42], [9.536, 8.176, 22.133], [6.032, 0.201, 21.936], [0.784, 0.159, 23.889], [4.287, 4.039, 22.419], [2.534, 5.447, 21.935], [6.426, 1.864, 18.827], [6.038, 4.347, 18.152], [6.037, 6.701, 23.521], [6.031, 5.45, 21.935], [6.07, 5.676, 19.803], [0.811, 1.509, 20.338], [9.307, 1.784, 18.73], [4.288, 0.158, 23.892], [7.905, 3.164, 16.267], [6.038, 8.174, 22.133], [1.66, 2.451, 15.599], [9.525, 5.451, 21.936], [7.903, 3.186, 18.243], [9.703, 0.126, 19.819], [9.537, 2.925, 22.133], [2.537, 1.452, 23.519], [9.537, 5.741, 19.702], [4.287, 5.407, 23.891], [9.735, 4.252, 18.245], [4.406, 4.292, 20.265], [9.323, 9.428, 18.26], [7.751, 9.799, 20.276], [0.721, 9.796, 11.968], [7.583, 5.836, 15.999], [8.879, 6.75, 17.956], [0.647, 7.894, 17.01], [6.038, 1.773, 15.197], [3.87, 0.366, 14.613], [3.855, 8.251, 15.106], [2.881, 4.609, 15.984], [8.123, 3.519, 11.612], [3.606, 1.846, 12.616], [7.783, 7.357, 12.719], [10.112, 3.199, 14.746], [0.78, 4.294, 20.34], [7.199, 9.611, 12.538], [4.466, 3.37, 14.26]]}, "structure_after_r2SCAN": {"cell_angstrom": [10.5, 10.5, 29.0], "elements": "Si O O O O O O Si O Si O O Si O Si Si O O O O O O O Si O Si Si Si O Si O O Si O Si O O O Si Si O O O O O O Si Si O O O O O O Si Si O O O O O Si Si O O O O Si O Si O Si O Hf Hf O Hf Hf Hf O O Hf Hf O O Hf Hf O Hf O O O O O O O Hf O Hf Hf O O O Hf O O O O O O Hf O O Hf O O O Hf O O O Hf O O O Hf O Hf O O O O O O O Hf Hf O Hf Hf O O O O O O Sr O Ba Sr O O Sr Ba Sr Sr Sr O O O", "tags": "0001010101010001011001101010100111000001011010011110001100101100101111101222212122212212112121222111122122112211111112222221122111212121122121111111111111111111", "positions_angstrom": [[4.192, 7.309, 6.174], [10.113, 2.678, 6.85], [5.676, 0.878, 5.052], [4.684, 5.819, 14.334], [7.445, 2.252, 6.557], [4.762, 10.27, 11.665], [2.158, 2.069, 6.328], [4.264, 8.687, 11.516], [2.629, 6.923, 5.946], [3.171, 9.385, 14.307], [1.363, 6.406, 8.274], [2.308, 5.436, 10.522], [7.486, 5.762, 8.508], [6.693, 7.176, 8.395], [5.198, 10.013, 5.871], [8.326, 0.317, 9.656], [8.448, 8.192, 6.307], [7.65, 5.327, 10.02], [6.615, 7.601, 14.655], [10.499, 6.681, 5.906], [5.989, 3.708, 5.184], [3.582, 3.197, 10.176], [0.482, 7.504, 10.638], [3.377, 1.341, 7.124], [1.156, 7.227, 13.075], [1.363, 6.176, 6.646], [0.267, 0.746, 11.602], [5.959, 2.256, 5.934], [6.941, 0.683, 10.366], [1.162, 3.162, 7.01], [6.44, 9.789, 6.892], [9.437, 6.98, 14.47], [1.672, 6.764, 9.842], [9.621, 0.293, 10.573], [8.837, 1.728, 7.154], [5.156, 6.067, 5.814], [8.263, 9.516, 8.71], [6.666, 4.734, 7.554], [5.213, 7.354, 9.012], [10.634, 6.111, 13.82], [4.788, 8.552, 5.268], [4.478, 4.626, 11.978], [4.671, 5.856, 9.595], [4.737, 2.256, 7.034], [5.032, 7.633, 12.525], [1.644, 3.34, 8.565], [6.424, 5.077, 5.96], [6.394, 0.204, 11.856], [6.28, 1.581, 12.687], [6.888, 4.907, 13.217], [1.001, 5.391, 14.998], [8.926, 6.031, 7.824], [8.643, 1.626, 8.762], [3.774, 10.405, 6.54], [5.337, 4.619, 13.399], [5.154, 7.375, 14.15], [4.245, 7.67, 7.771], [7.83, 5.786, 5.459], [5.161, 8.436, 10.149], [1.404, 4.589, 6.323], [2.958, 8.984, 12.71], [1.427, 8.292, 11.889], [8.938, 6.659, 6.314], [8.978, 0.225, 6.542], [10.22, 1.73, 12.698], [2.813, 1.052, 8.621], [9.988, 4.972, 12.863], [2.344, 2.285, 9.579], [1.535, 1.599, 10.812], [3.825, 4.825, 10.52], [2.737, 8.002, 10.692], [8.029, 9.513, 7.1], [3.14, 6.539, 17.588], [9.67, 1.366, 23.218], [4.422, 9.199, 22.117], [0.923, 7.76, 23.642], [6.17, 1.364, 23.219], [0.791, 2.8, 18.655], [9.67, 6.615, 23.217], [4.356, 9.346, 19.958], [2.672, 8.082, 21.825], [7.919, 9.202, 22.121], [2.671, 6.612, 23.214], [4.217, 1.346, 19.544], [0.917, 5.319, 23.584], [0.921, 3.948, 22.116], [2.546, 0.082, 19.439], [7.916, 5.322, 23.591], [2.738, 0.937, 16.076], [0.966, 9.371, 19.936], [7.922, 2.514, 23.644], [6.196, 6.926, 17.86], [6.171, 2.834, 21.829], [1.839, 9.753, 15.101], [7.922, 7.763, 23.645], [4.42, 7.76, 23.643], [7.919, 3.952, 22.119], [2.676, 3.806, 18.159], [7.844, 8.185, 18.387], [5.965, 0.147, 19.542], [4.341, 2.021, 16.645], [2.671, 2.832, 21.824], [4.418, 2.511, 23.643], [4.424, 8.023, 18.207], [7.916, 0.072, 23.593], [9.659, 0.113, 21.634], [3.123, 9.551, 17.703], [7.891, 6.882, 19.927], [0.923, 2.51, 23.642], [2.666, 0.108, 21.632], [2.656, 5.556, 19.391], [7.925, 4.248, 19.843], [4.402, 6.728, 19.774], [4.69, 2.906, 18.404], [1.703, 1.181, 17.75], [0.93, 6.586, 19.221], [6.126, 9.421, 17.982], [0.921, 9.198, 22.116], [9.669, 8.086, 21.829], [6.166, 0.111, 21.633], [0.917, 0.069, 23.586], [4.42, 3.949, 22.116], [2.667, 5.358, 21.632], [6.556, 1.781, 18.549], [6.168, 4.275, 17.874], [6.171, 6.612, 23.218], [6.165, 5.361, 21.631], [6.192, 5.612, 19.515], [0.959, 1.414, 20.052], [9.42, 1.708, 18.494], [4.421, 0.069, 23.589], [8.051, 3.08, 16.024], [6.172, 8.085, 21.83], [1.997, 2.364, 15.029], [9.658, 5.362, 21.632], [8.035, 3.115, 17.994], [9.83, 0.026, 19.517], [9.67, 2.836, 21.829], [2.671, 1.363, 23.216], [9.667, 5.671, 19.411], [4.42, 5.318, 23.588], [9.872, 4.166, 17.958], [4.532, 4.217, 19.976], [9.437, 9.358, 17.939], [7.878, 9.701, 19.966], [0.819, 9.787, 12.024], [7.668, 5.761, 15.748], [9.001, 6.657, 17.674], [0.77, 7.791, 16.732], [6.267, 1.544, 15.125], [4.077, 0.225, 14.478], [3.979, 8.15, 14.976], [3.081, 4.563, 15.768], [8.26, 3.429, 11.494], [3.715, 1.904, 12.665], [7.931, 7.264, 12.464], [10.277, 3.148, 14.618], [0.912, 4.227, 20.051], [7.293, 9.532, 12.378], [4.838, 3.341, 14.215]]}, "run_times": ["melt and quench of 2 cells with the learned potential PET-MAD, 64 runs (160 atoms): 2,636 to 7,212 s each on 4 vCPUs (AMD EPYC, Intel Xeon).", "r²SCAN relaxation, 127 runs (160 atoms): 93 to 1,221 s each on 16 vCPUs (AMD EPYC, Intel Xeon).", "HSE06 single point, 4 runs (160 atoms): 686 to 1,504 s each on 16 vCPUs (AMD EPYC, Intel Xeon)."]}